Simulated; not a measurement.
{"formula": "Sc6Pt5Sn", "space_group": "P2/m", "property": "Mössbauer parameters", "of": {"nucleus": "119Sn"}, "method": {"name": "r²SCAN", "program": "dft", "known_error": "In our tests its isomer shifts missed 27 measured ones by 0.12 mm/s on average, and its splittings were typically a quarter off, and too large for tin(II)."}, "notes": ["The parameters are for atoms at rest. Velocities are for the γ ray of 23.87 keV. The splitting has the sign of eQVzz, for the excited level's tabulated quadrupole moment Q of −132 mb (Stone, IAEA, INDC(NDS)-0833, 2021).", "The isomer shift is against CaSnO₃ or SnO₂, from the density at the nucleus by a straight line that is fitted to the measured shifts of 27 sites. How well it ranks similar crystals hasn't been tested.", "Spin–orbit coupling is left out, which can move the gradients at and beside Pt and Sn. In our tests it moved some heavy elements' by next to nothing, and Bi's in Bi₂Se₃ by over half."], "values": {"sites": {"Sn": {"isomer_shift_mm_per_s": 1.84, "quadrupole_splitting_mm_per_s": 0.33, "Vzz_1e21_V_per_m2": -3.65, "asymmetry": 0.78, "Vzz_axis": "at 88° to its shortest bond (to Sc)"}}}, "structure": {"cell": {"a": 4.701, "b": 6.584, "c": 7.507, "beta": 107.52}, "sites": [["Sc", "2i", 0, 0.2309, 0], ["Sc", "4o", 0.3231, 0.2488, 0.6534], ["Pt", "1d", 0.5, 0, 0], ["Pt", "2m", 0.1776, 0, 0.3426], ["Pt", "2n", 0.1543, 0.5, 0.2924], ["Sn", "1e", 0.5, 0.5, 0]], "relaxed_in": "r²SCAN", "starting_structure": "a calculated one from the Alexandria database"}, "ground_state": {"method": "r²SCAN", "program": "dft", "energy_above_hull_meV_per_atom": 57, "magnetic_order": "none"}, "notes_on_the_results": {"notes": ["At Sn, a coarser mesh of k-points changes the quadrupole splitting by 0.02 mm/s.", "By Löwdin's projections, Sn's valence shell holds 1.43 s and 3.40 p electrons, of which the p orbital along the axis of Vzz holds 1.17 electrons, and the two across it 1.11 each on average. These counts move charge from anions to cations, so they compare only between sites with like neighbours, and to about 0.03 electron. In our tests an imbalance of under 0.2 electron followed the gradient poorly. In a few test crystals an s electron was worth about +3.6 mm/s of shift, and a p electron −0.4."]}, "run_times": {"this_property": ["r²SCAN single point with electric field gradients, 2 runs (12 atoms): 16 s (400 k-points) and 27 s (840 k-points) on 16 vCPUs (AMD EPYC).", "r²SCAN single point (12 atoms, 400 k-points): 23 s on 16 vCPUs (AMD EPYC).", "Together these used 18 vCPU-minutes."]}}